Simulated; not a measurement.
{"formula": "K4LaNp3S8", "space_group": "R-3m", "property": "band gap", "method": {"name": "HSE06, without phonons or spin–orbit coupling", "program": "dft", "known_error": "We have no test on such magnets, and in our tests on four magnetic dioxides of actinides HSE06 missed the measured gap by 0.3 eV on average."}, "notes": ["Whether the gap is direct is left open, since the calculated cell is nearly 4 copies of a smaller one, whose bands it folds together.", "HSE06 with spin–orbit coupling isn't set up here for magnets.", "Spin–orbit coupling, which is left out, splits a partly filled f shell, and may change this gap markedly.", "The remaining notes are on the crystal's structure and ground state.", "A partly filled 5f shell has several states in r²SCAN, and a calculation can end in one that is up to 0.1 eV per atom above the lowest, with another gap and another ranking of the magnetic orders.", "The ground state's moments on neptunium are the spins alone, without the orbital moments that spin–orbit coupling brings. The real moments on neptunium, and their order, may be quite different, or they may vanish.", "r²SCAN puts the filled 5f levels of neptunium too high and the empty ones too low, so the real gap may be much wider than r²SCAN's.", "The ground state's two gaps alone don't show whether spin–orbit coupling has inverted the bands.", "r²SCAN+rVV10 can choose the wrong magnetic order, or give one to a crystal that really has none."], "caution": "The crystal's structure or ground state is in some doubt; see the notes after the results.", "structure": {"cell": {"a": 8.361, "c": 21.747}, "sites": [["K", "3a", 0, 0, 0], ["K", "9e", 0.5, 0, 0], ["La", "3b", 0, 0, 0.5], ["Np", "9d", 0.5, 0, 0.5], ["S", "6c", 0, 0, 0.2353], ["S", "18h", 0.164, 0.836, 0.0967]], "relaxed_in": "r²SCAN+rVV10", "starting_structure": "a calculated one from the Alexandria database"}, "values": {"band_gap_eV": 1.72, "gap_type": null, "least_direct_gap_eV": null, "band_gap_with_spin_orbit_eV": null}, "ground_state": {"method": "r²SCAN+rVV10", "program": "dft", "energy_above_hull_meV_per_atom": 0, "band_gap_eV": 0.65, "band_gap_with_spin_orbit_eV": 0.41, "magnetic_order": "ferromagnetic", "kind_of_order_is_decided_in_this_method": false}, "notes_on_the_results": {"notes": ["HSE06 was started in more than one way, since it can stay in whichever state of an open shell it begins with.", "The run that is given began from a filling of the orbitals that a search in PBEsol+U had found, with a U on the d or f orbitals in its semilocal first stage alone.", "It ends 0.4 meV per atom below the state that HSE06 reaches from r²SCAN+rVV10's moments alone, on the same structure.", "Another state of the electrons lies only 0.4 meV per atom above this one in HSE06, and has a gap of about 1.5 eV, so the result hangs on a very small difference in energy.", "The remaining notes are on the crystal's structure and ground state.", "The magnetic order is undecided, since the lowest states are too close to rank with confidence.", "The gap depends on the order: in r²SCAN+rVV10 and on the same k-points, another state, with opposed spins and no net moment, has a gap that is 0.15 eV wider."]}, "run_times": {"this_property": ["HSE06 single point with band energies, 2 runs (16 atoms, 16 k-points, bands at 2 k-points, spin-polarised): 5.0 to 7.7 min each on 16 vCPUs (Intel Xeon).", "PBEsol+U single point, with its SCF unconverged (16 atoms, 9 k-points, spin-polarised): 1.8 min on 4 vCPUs (Intel Xeon).", "PBEsol+U single point, 2 runs (16 atoms, 9 k-points, spin-polarised): 23 s to 2.6 min each on 4 vCPUs (Intel Xeon).", "PBEsol+U search for the lowest filling of the orbitals (16 atoms, 9 k-points, spin-polarised, light settings): 3.7 min on 4 vCPUs (Intel Xeon).", "Together these used 3.9 vCPU-hours."]}}